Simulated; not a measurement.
{"formula": "La5Sn2Si2", "space_group": "Cmce", "property": "electric field gradients and quadrupole couplings", "method": {"name": "r²SCAN", "program": "dft", "known_error": "In our tests on 74 crystals, none a known magnet or with a U, 83 quadrupole couplings lay typically 10% from the measured ones, but small ones can be far off, and in four salts with nearly degenerate d orbitals Fe's Mössbauer splittings were mostly 1.6 to 3 times too large."}, "notes": ["The gradients are for atoms at rest. Vzz is the tensor's principal value of largest size. A coupling is the size of eQVzz/h, for the isotope's tabulated quadrupole moment Q (Stone, IAEA, INDC(NDS)-0833, 2021). A site's number counts its element's sites in the structure's order.", "Spin–orbit coupling is left out, which can move the gradients at and beside Sn. In our tests it moved some heavy elements' by next to nothing, and Bi's in Bi₂Se₃ by over half.", "The gradients are those of the magnetic state, whose order, uneven filling of the orbitals or slight distortion can give a site a gradient or an asymmetry that the structure's symmetry forbids. Where it makes a site's atoms differ, the largest is given. An NQR line leaves out the hyperfine field of that order, which would split it.", "The remaining notes are on the crystal's structure and ground state.", "r²SCAN can give a metal moments that are too large, or that the real one lacks, and can choose the wrong order."], "caution": "Some of these results are doubtful; see the notes after them.", "structure": {"cell": {"a": 16.092, "b": 8.312, "c": 8.344}, "sites": [["La", "4a", 0, 0, 0], ["La", "16g", 0.1325, 0.1777, 0.3249], ["Sn", "8d", 0.2082, 0, 0], ["Si", "8f", 0, 0.1077, 0.6081]], "relaxed_in": "r²SCAN", "starting_structure": "a calculated one from the Alexandria database"}, "values": {"sites": {"La1": {"Vzz_1e21_V_per_m2": -4.44, "asymmetry": 0.2, "Vzz_axis": "along a (towards a neighbouring Sn)", "isotope": "139La", "quadrupole_coupling_size_MHz": 22.1, "highest_NQR_line_MHz": 4.72}, "La2": {"Vzz_1e21_V_per_m2": 5.87, "asymmetry": 0.31, "Vzz_axis": "at 26° to its shortest bond (to Si)", "isotope": "139La", "quadrupole_coupling_size_MHz": 29.2, "highest_NQR_line_MHz": 6.21}, "Sn": {"Vzz_1e21_V_per_m2": 10.5, "asymmetry": 0.31}, "Si": {"Vzz_1e21_V_per_m2": 3.47, "asymmetry": 0.18}}}, "ground_state": {"method": "r²SCAN", "program": "dft", "energy_above_hull_meV_per_atom": 37, "magnetic_order": "ferromagnetic", "kind_of_order_is_decided_in_this_method": false}, "notes_on_the_results": {"notes": ["At Sn and Si, a coarser mesh of k-points may change the gradient by up to a quarter, or by 0.04 × 10²¹ V/m² where it is small.", "The remaining notes are on the crystal's structure and ground state.", "The magnetic order is undecided, since the lowest states are too close to rank with confidence."]}, "run_times": {"this_property": ["r²SCAN single point with electric field gradients, 2 runs (18 atoms, spin-polarised): 75 s (180 k-points) and 84 s (320 k-points) on 16 vCPUs."]}}